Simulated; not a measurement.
{"subject": "Segregation of Mg to the coincidence interface of Cu(111) with β-Si3N4(0001)", "series": ["Guests at the coincidence interface of Cu(111) with β-Si3N4(0001), in which the guest changes", "Mg at the interfaces of Cu (fcc), in which the other material or the faces that meet changes"], "method": "Plane-wave PAW r²SCAN, at a cutoff of 510 eV, with no spin–orbit coupling, zero-point energy or entropy. The periodic cell has 116 sites and one guest for every 0.50 nm² of the interface, 7.6 Å from its images. Its size is fixed, and its second interface, whose atoms are held, is 14.0 Å away across the Cu. The learned potential PET-MAD proposed forms at the interface from 20 starts. r²SCAN relaxed 7 of those forms, mostly the likeliest to be lowest. The perfect crystal, in a cell of 108 sites, was searched likewise. The starts had the guest both on sites and in holes, and an atom that it replaces goes to the perfect crystal. A guest beside a vacancy wasn't tried, and a large one may lie lower there. Nor was it tried on the sites of the Si3N4 or inside that, where it may lie lower. Relaxations ran to 0.015 eV/Å, looser than the program's default, on 6 k-points with a Gaussian smearing of 0.25 eV. Each energy is a single point on 42 k-points, at a smearing of 0.15 eV, with a search for lower electronic states, extrapolated to no smearing. In those the program solves a few k-points and interpolates to the rest, which isn't its default, and the search's trials take a coarser mesh. The other cells' meshes are about as dense. The other methods are such single points on r²SCAN's lowest structures, scaled to their own volume of Cu: PBEsol (480 eV, lengths × 0.9964) and RPBE (480 eV, lengths × 1.0269). Neighbours are an element's atoms up to 1.25 times as far as its nearest. A segregation energy is a form's energy less that of the guest's lowest form in the perfect crystal, so a negative one means that the interface binds it. Whether the guest would dissolve or precipitate isn't tested.", "known_errors": "In our tests on 6 cases at interfaces, twice the area moved the lowest segregation energy by 0.04 eV on average (8% of the mean size, and at most 0.11 eV), and the change in the work of separation by 0.07 eV on average (8% of the mean size, and at most 0.18 eV). Harder searches on other potentials found a form over 0.05 eV lower, in the bulk or at the interface, in none of 20 random cases, and on the faces in 4 of 20. None of those tests had a compound wire or SiO2. ", "lab_check": "Too few measurements could be compared to pass or fail our segregation energies at interfaces. Against the only one, a loosely measured enthalpy at Al's interface with Al₂O₃, r²SCAN bound the guest too weakly, by 57% of the measured size.", "clean_interface": {"method": "r²SCAN", "surface_cells_of_wire_and_partner": [9, 1], "angle_between_their_shortest_lattice_vectors_deg": 0.0, "wire_strain_percent": 0, "partner_principal_strains_percent": [-0.3, -0.3], "wire_thickness_A": 14.0, "partner_thickness_A": 11.8, "wire_atoms_in_a_full_layer": 9, "wire_atoms_added_at_the_interface": -3, "wires_outer_layers": [{"atoms": 6, "spacing_from_the_partners_first_layer_A": 1.36}], "pairs_across_the_interface": {"Cu-N": {"shortest_A": 2.0, "within_2.44_A": {"pairs_per_nm2": 12.0, "mean_A": 2.01}}, "Cu-Si": {"shortest_A": 2.43, "within_2.92_A": {"pairs_per_nm2": 12.0, "mean_A": 2.51}}}, "work_of_separation_J_m2": 2.74, "parted_face": "The faces keep the interface's own arrangement or number of atoms, so they aren't both perfect.", "work_of_adhesion_against_a_perfect_face_J_m2": 2.17, "work_of_parting_one_layer_within_the_wire_J_m2": 2.68, "found_by": "learned potentials' searches over translations and the number of the wire's atoms, with the lowest forms relaxed in r²SCAN. The orientation and termination were chosen, and the interface was kept sharp."}, "in_the_perfect_crystal": [{"form": "in place of Cu", "r²SCAN": {"site_without_the_guest": {"neighbours": "12 Cu at a mean 2.53 Å", "Voronoi_volume_A3": 11.4}, "guest_to_neighbours_A": {"Cu": [2.58, 2.58, 2.58, 2.58, 2.58, 2.58, 2.58, 2.58, 2.58, 2.58, 2.58, 2.58]}, "guest_Voronoi_volume_A3": 12.2, "largest_move_of_the_host_A": 0.06, "guest_Bader_charge_e": 1.59}}], "at_the_interface": [{"form": "in place of Cu, 0.7 Å from the plane", "such_places_per_nm2": 6.02, "r²SCAN": {"site_without_the_guest": {"neighbours": "1 N at a mean 2.01 Å, 7 Cu at a mean 2.57 Å and 3 Si at a mean 2.94 Å", "Voronoi_volume_A3": 12.8}, "guest_off_that_site_A": 0.38, "guest_to_neighbours_A": {"N": [2.03], "Cu": [2.53, 2.61, 2.62, 2.66, 2.69, 2.7, 2.82], "Si": [2.8, 2.97, 3.18, 3.2]}, "guest_Voronoi_volume_A3": 13.7, "largest_move_of_the_host_A": 0.26, "guest_Bader_charge_e": 1.63, "segregation_energy_eV": -0.78}}, {"form": "interstitial, 1.5 Å from the plane, towards the Si3N4", "such_places_per_nm2": 2.01, "r²SCAN": {"nearest_site_of_the_clean_cell_A": 2.49, "guest_to_neighbours_A": {"N": [2.34, 2.34, 2.35, 2.5, 2.5, 2.5], "Cu": [2.74, 2.74, 2.75], "Si": [2.78, 2.78, 2.78, 2.84, 2.84, 2.84, 3.4, 3.4, 3.4]}, "guest_Voronoi_volume_A3": 13.2, "largest_move_of_the_host_A": 0.16, "guest_Bader_charge_e": 1.71, "segregation_energy_eV": -0.5}}, {"form": "in place of Cu, 2.1 Å from the plane (the roomiest site)", "such_places_per_nm2": 6.02, "r²SCAN": {"site_without_the_guest": {"neighbours": "10 Cu at a mean 2.51 Å", "Voronoi_volume_A3": 13.0}, "guest_off_that_site_A": 0.74, "guest_to_neighbours_A": {"Cu": [2.52, 2.55, 2.58, 2.6, 2.65, 2.73, 2.79, 2.98, 3.08, 3.1], "N": [2.76, 3.39], "Si": [3.06, 3.28]}, "guest_Voronoi_volume_A3": 15.1, "largest_move_of_the_host_A": 0.34, "guest_Bader_charge_e": 1.6, "segregation_energy_eV": -0.39}}, {"form": "in place of Cu, 0.7 Å from the plane", "such_places_per_nm2": 6.02, "r²SCAN": {"site_without_the_guest": {"neighbours": "1 N at a mean 2.00 Å, 7 Cu at a mean 2.52 Å and 2 Si at a mean 2.69 Å", "Voronoi_volume_A3": 12.2}, "guest_to_neighbours_A": {"N": [2.01], "Cu": [2.53, 2.56, 2.57, 2.57, 2.59, 2.59, 2.62], "Si": [2.63, 2.82, 3.16]}, "guest_Voronoi_volume_A3": 13.3, "largest_move_of_the_host_A": 0.18, "guest_Bader_charge_e": 1.61, "segregation_energy_eV": -0.27}}, {"form": "in place of Cu, 2.7 Å from the plane", "such_places_per_nm2": 6.02, "r²SCAN": {"site_without_the_guest": {"neighbours": "11 Cu at a mean 2.53 Å", "Voronoi_volume_A3": 12.3}, "guest_to_neighbours_A": {"Cu": [2.48, 2.53, 2.53, 2.57, 2.58, 2.61, 2.64, 2.64, 2.64, 2.66, 2.71]}, "guest_Voronoi_volume_A3": 13.3, "largest_move_of_the_host_A": 0.18, "guest_Bader_charge_e": 1.58, "segregation_energy_eV": -0.09}}, {"form": "in place of Cu, 2.7 Å from the plane (the tightest site)", "such_places_per_nm2": 6.02, "r²SCAN": {"site_without_the_guest": {"neighbours": "12 Cu at a mean 2.53 Å", "Voronoi_volume_A3": 11.4}, "guest_to_neighbours_A": {"Cu": [2.54, 2.54, 2.55, 2.57, 2.57, 2.57, 2.57, 2.57, 2.58, 2.59, 2.6, 2.61]}, "guest_Voronoi_volume_A3": 12.0, "largest_move_of_the_host_A": 0.08, "guest_Bader_charge_e": 1.58, "segregation_energy_eV": 0.12}}], "lowest_form": {"segregation_energy_eV": {"r²SCAN": -0.78, "PBEsol": -0.7, "RPBE": -0.78}, "agreement": "The methods agree on the sign. In r²SCAN, PBEsol and RPBE the interface binds the guest. They span 0.08 eV, or 10% of the largest."}, "cohesion": {"method": "The cell is parted between its two materials by 13 Å of vacuum, with a dipole correction, and relaxed. The change in the work of separation is the guest's energy on the faces less that in its lowest form at the interface (Rice and Wang's measure), so a positive one strengthens it and a negative one embrittles it. This is ideal brittle parting, with no plasticity, and it matters only as far as the guest gathers there. r²SCAN relaxed 5 of the potential's forms on the faces. Some places that would also draw an added Cu atom out of the perfect crystal aren't counted for an added guest. The two materials stay joined at the cell's second interface.", "lab_check": "This sort missed its lab check, of the sign of a guest's effect on adhesion. With the guest in the lowest form that counted on either face, r²SCAN (in some cases r²SCAN+rVV10) had the right sign in 12 of 13 cases where it lowers a measured adhesion, and in 6 of 11 where it raises one (3 of 11 before we found values on oxides' faces unsound, and stopped counting them). With the guest kept on the wire's face those were 9 of 13 and 9 of 11. Most of the measurements are loose, and a bare face can be far more reactive than a real one.", "doubts": ["Some of these results are doubtful; see the notes after them."], "with_the_guest_on_the_face_of_the_wire": {"form": "in place of Cu, 0.3 Å beyond the outermost plane of the face of Cu", "r²SCAN": {"site_without_the_guest": {"neighbours": "7 Cu at a mean 2.48 Å"}, "guest_off_that_site_A": 0.41, "guest_to_neighbours_A": {"Cu": [2.63, 2.63, 2.64, 2.7, 2.71, 2.76, 2.76]}, "largest_move_of_the_host_A": 0.11, "guest_Bader_charge_e": 1.43, "change_in_work_function_eV": -0.21, "segregation_energy_eV": -0.84}, "change_in_work_of_separation_eV_per_guest": {"r²SCAN": -0.06, "PBEsol": -0.21, "RPBE": 0.28}}, "with_the_guest_on_the_face_of_the_other_material": {"form": "added, 0.4 Å beyond the outermost plane of the face of Si3N4", "r²SCAN": {"guest_to_neighbours_A": {"N": [2.02, 2.05], "Si": [2.47, 2.61]}, "largest_move_of_the_host_A": 0.73, "guest_Bader_charge_e": 1.61, "change_in_work_function_eV": -1.57}}, "notes_on_the_results": {"doubts": ["Relaxed again without the guest, the host of the form on the Si3N4 ends in another form, 0.19 eV below the clean parted cell in r²SCAN. The guest's energies there count from that host. If it takes that form only once the guest has gone, they're too high by as much.", "The clean Cu parts more easily within itself, so this isn't where the joint would break, and its own atoms may also gain by staying on the other face.", "So its faces are metastable, and the value of a guest that disturbs them is unsure by up to about 0.7 eV.", "The bare Si3N4 is rough and soft. "]}}, "structure": {"about": "The lowest form at the interface, relaxed in r²SCAN, in Å, from the guest outwards. The interface is normal to z.", "cell": [[7.585, 0.0, 0.0], [-3.792, 6.569, 0.0], [0.0, 0.0, 25.863]], "atoms": "Mg 0.00 0.00 0.00; N -0.01 1.62 1.23; Cu -1.56 -1.97 -0.22; Cu 1.26 2.28 -0.22; Cu 2.60 0.18 -0.29; Cu 1.13 0.77 -2.28; Cu 1.05 -2.46 -0.28; Cu -0.16 -1.43 -2.28; N 0.98 -0.65 2.46; Si -2.52 -0.28 1.17; Cu -1.42 0.74 -2.32; Si 0.81 1.09 2.64; N -0.33 -2.73 1.20; Si -0.37 -1.75 2.63; Si -1.41 2.62 1.19; N -1.76 -0.73 2.68; N -2.75 1.47 1.07; Cu 2.31 -1.42 -2.24; Cu -0.18 2.93 -2.22; N 3.44 -0.86 1.20; Cu -2.73 -1.40 -2.22; Si 2.59 -1.33 2.62; N 2.41 1.72 2.69; Cu 3.48 -2.28 -0.22; N 0.02 1.54 4.11; Cu 1.09 -0.69 -4.36; Cu -0.16 1.50 -4.32; Cu -2.67 2.92 -2.37; Cu -1.44 -0.71 -4.34; Cu -3.93 0.78 -2.38; N 2.38 -3.05 2.69; Si -2.58 -0.21 4.11; N -0.36 -2.65 4.11; Si -4.38 2.11 1.18; Si -1.39 2.55 4.12; N -2.76 1.51 4.08; Cu 2.35 1.51 -4.36; Cu -0.18 -2.88 -4.34; Cu -2.69 1.49 -4.37; N 3.41 -0.89 4.09; N 1.02 -0.67 5.53; Cu 3.61 -0.71 -4.33; Si 0.83 1.05 5.56; Cu 2.37 -2.88 -4.35; Si -0.37 -1.70 5.56; N -1.78 -0.70 5.56; Si 2.60 -1.36 5.55; N 2.41 1.75 5.57; Cu -5.18 2.97 -2.21; Si -4.34 2.19 4.12; Cu -0.20 0.04 -6.40; N 2.43 -3.08 5.57; Cu 2.35 0.05 -6.41; Cu 1.08 -2.16 -6.41; Cu 1.08 2.23 -6.39; Cu -1.45 -2.15 -6.39; Cu -1.45 2.23 -6.40; Cu -2.71 0.04 -6.40; Cu 4.88 -2.89 -4.30; N 0.02 1.53 7.01; Si -2.57 -0.20 7.02; N -0.38 -2.65 7.01; Si -1.38 2.54 7.03; Cu 3.61 -2.15 -6.39; N -2.76 1.51 7.02; N 3.43 -0.90 7.01; Cu -3.97 2.23 -6.41; Si -4.35 2.20 7.03; Cu 1.06 0.78 -8.45; Si 0.84 1.04 8.46; N 1.03 -0.68 8.48; Cu -0.20 -1.42 -8.45; Si -0.36 -1.70 8.46; Cu -1.48 0.78 -8.48; N -1.76 -0.69 8.47; Cu 2.34 -1.42 -8.45; Cu -0.21 2.96 -8.44; Si 2.61 -1.37 8.46; Cu -2.72 -1.41 -8.44; N 2.42 1.74 8.48; N 2.43 -3.08 8.48; Cu -2.72 2.94 -8.49; Cu -3.97 0.79 -8.49; N 0.02 1.53 9.90; N -0.37 -2.66 9.90; Si -2.55 -0.20 9.95; Si -1.38 2.55 9.95; Cu -5.25 2.95 -8.44; N -2.76 1.51 9.99; N 3.45 -0.90 9.90; Cu 1.05 -0.69 -10.48; Cu -0.25 1.53 -10.49; Cu -1.48 -0.67 -10.51; Cu 2.33 1.50 -10.51; Cu -0.22 -2.92 -10.49; Si -4.34 2.19 9.95; Cu 3.63 -0.67 -10.49; Cu 2.31 -2.89 -10.51; Cu -2.74 1.51 -10.79; N 1.04 -0.68 11.35; Si 0.84 1.08 11.35; Si -0.39 -1.72 11.35; N -1.74 -0.69 11.38; Si 2.65 -1.39 11.35; N 2.41 1.73 11.38; Cu 4.84 -2.87 -10.45; N 2.44 -3.07 11.38; Cu -0.23 0.17 -12.48; Cu 0.98 2.26 -12.46; Cu 0.94 -2.20 -12.48; Cu 2.40 -0.01 -12.48; Cu -1.49 -2.20 -12.46; Cu -2.69 -0.02 -12.84; Cu -1.46 2.33 -12.84; Cu 3.61 -2.11 -12.46; Cu -4.12 2.22 -12.84"}, "run_times": ["relaxations with the learned potential PET-MAD, which propose the guest's sites, 3 runs (108 to 116 atoms): 161 to 262 s each on 16 vCPUs (AMD EPYC).", "r²SCAN relaxation, 23 runs (108 to 117 atoms): 95 to 943 s each on 8 vCPUs (AMD EPYC, AMD EPYC 9755, Intel Xeon).", "r²SCAN single point, with a search for lower electronic states, in the DFT code, 5 runs (108 to 116 atoms): 29 to 62 s each on one H200.", "r²SCAN single point, with a search for lower electronic states, in the DFT code, 7 runs (108 to 117 atoms): 395 to 973 s each on 16 vCPUs (AMD EPYC).", "PBEsol stresses of the perfect crystal, for its lattice, in the DFT code (1 atoms): 4 s on 16 vCPUs (AMD EPYC).", "PBEsol single point, with a search for lower electronic states, in the DFT code, 2 runs (108 to 116 atoms): 350 to 364 s each on 16 vCPUs (Intel Xeon).", "PBEsol single point, with a search for lower electronic states, in the DFT code, 4 runs (108 to 116 atoms): 22 to 27 s each on one H200.", "RPBE stresses of the perfect crystal, for its lattice, in the DFT code (1 atoms): 5 s on 16 vCPUs (AMD EPYC).", "RPBE single point, with a search for lower electronic states, in the DFT code, 2 runs (108 to 116 atoms): 325 to 466 s each on 16 vCPUs (Intel Xeon).", "RPBE single point, with a search for lower electronic states, in the DFT code, 3 runs (108 to 117 atoms): 30 to 33 s each on one H100.", "RPBE single point, with a search for lower electronic states, in the DFT code, 4 runs (116 atoms): 24 to 31 s each on one H200.", "r²SCAN single point, with a search for lower electronic states, in the DFT code, 2 runs (116 to 117 atoms): 44 to 49 s each on one H100.", "PBEsol single point, with a search for lower electronic states, in the DFT code, 3 runs (116 to 117 atoms): 31 to 34 s each on one H100."]}